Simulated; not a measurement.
{"formula": "LiFePO4", "space_group": "Pnma", "property": "relaxed structure and ground state", "method": {"name": "r²SCAN", "program": "dft", "in_general": "The crystal is relaxed with density functional theory in a plane-wave PAW code, using r²SCAN, a meta-GGA functional, with spin. DFT starts from a learned potential's guess (PET-MAD or PET-OMat) where that lies near the starting structure, and from the starting structure too where the guess goes far. A few collinear magnetic orders are tried wherever a moment survives, and the relaxation keeps the starting symmetry unless such an order lowers it. All this is at 0 K, for perfectly ordered crystals, without zero-point energy, spin–orbit coupling, a Hubbard U or long-range dispersion forces."}, "values": {"volume_Å3_per_atom": 10.29, "density_g_per_cm3": 3.64, "formation_energy_eV_per_atom": -2.219, "cohesive_energy_eV_per_atom": 5.22, "band_gap_eV": 1.35, "least_direct_gap_eV": 1.36, "magnetic_order": "antiferromagnetic", "net_spin_moment_μB_per_formula_unit": 0.0, "largest_atomic_spin_moment_μB": 3.39}, "structure": {"cell": {"a": 10.291, "b": 5.991, "c": 4.675}, "sites": [["Li", "4a", 0, 0, 0], ["Fe", "4c", 0.2184, 0.25, 0.4724], ["P", "4c", 0.4057, 0.25, 0.9197], ["O", "4c", 0.0437, 0.25, 0.7083], ["O", "4c", 0.4051, 0.25, 0.2456], ["O", "8d", 0.166, 0.5455, 0.287]], "relaxed_in": "r²SCAN", "starting_structure": "a measured one from the Crystallography Open Database", "before_relaxation": {"space_group": "Pnma", "cell": {"a": 10.336, "b": 6.006, "c": 4.693}, "sites": [["Li", "4a", 0, 0, 0], ["Fe", "4c", 0.2178, 0.25, 0.4749], ["P", "4c", 0.4051, 0.25, 0.9184], ["O", "4c", 0.0426, 0.25, 0.7055], ["O", "4c", 0.4029, 0.25, 0.2431], ["O", "8d", 0.1657, 0.5468, 0.285]]}}, "measured": ["Measured at 293 K: a = 10.336 Å, b = 6.006 Å and c = 4.693 Å (Janssen et al., Chemistry of Materials, 2013; COD 4001845). The relaxed volume is 1.1% smaller. In the measured cell, the relaxed fractional coordinates put every atom within 0.03 Å of its measured place."], "notes_on_the_results": {"notes": ["Relaxed LiFePO₄: space group Pnma, 28 atoms in the primitive cell, 10.29 Å³ per atom, 3.64 g/cm³", "Neighbours: Li has 6 O (2 at 2.07, 2 at 2.15 and 2 at 2.19 Å) [LiO₆ octahedron, angles 71 to 109°]. Fe has 6 O at 2.04 to 2.25 Å [FeO₆ octahedron, uneven bonds, angles 66 to 120°]. P has 4 O (1 at 1.52, 1 at 1.54 and 2 at 1.56 Å). O1 has 1 P at 1.54 Å, 2 Li at 2.07 Å and 1 Fe at 2.11 Å. O2 has 1 P at 1.52 Å, 2 Li at 2.15 Å and 1 Fe at 2.19 Å. O3 has 1 P at 1.56 Å, 2 Fe at 2.04 and 2.25 Å and 1 Li at 2.19 Å. The shortest Li–Li distance is 3.00 Å, Li–Fe 3.26 Å and Fe–Fe 3.85 Å.", "Formation energy: −2.219 eV per atom, from bcc Li (space group Im-3m), ferromagnetic bcc Fe (space group Im-3m), black P (space group Cmce; measured enthalpies usually start from red P or else from white P, which lies higher) and O₂ molecules.", "Magnetism: antiferromagnetic, with no net moment. Spins are opposed in all of the Fe–Fe pairs at 3.85 Å and in none at 4.68 Å. The spins form alternating (010) layers, 3.0 Å apart. The moments within atomic spheres, whose radii are about 0.4 of each atom's shortest bond and so grow with it, are Fe ±3.39 μB.", "This is the lowest state found from 14 collinear starts. On the structure relaxed from parallel spins, rougher runs with fewer k-points give the states these energies in meV per Fe, by the share of Fe–Fe pairs that are opposed: this order (all at 3.85 Å, all at 5.41 Å and none at 5.55 Å), −20; all at 3.85 Å, none at 5.41 Å and all at 5.55 Å, −15.8; half at 3.85 Å, half at 5.41 Å and none at 5.55 Å, −13.8; half at 3.85 Å, half at 5.41 Å and half at 5.55 Å, −13.6; parallel, 0. With the full k-points, and relaxed only where that promised a gain, this state lies 20 meV per Fe below parallel spins. Relaxing this order promised next to no gain, so its structure is the one to which the parallel start relaxed. The list leaves out further states, from −13.5 up.", "Band gap (r²SCAN): 1.35 eV, indirect, from the zone-boundary point k = (0, 0.5, 0.5) to Γ. The least direct gap is 1.36 eV, at the zone-boundary point k = (0, 0.5, 0.5). Here k is in the reciprocal axes of the conventional cell."]}, "run_times": {"this_calculation": ["The learned potential PET-OMat, first guess at the structure, which DFT may not use (28 atoms): 9 s on 4 vCPUs (Intel Xeon).", "r²SCAN single point, 11 runs (28 atoms): from 8 s (24 k-points, light settings) to 54 s (24 k-points, spin-polarised, light settings) on 4 vCPUs, summing to 5.7 min.", "r²SCAN single point, 10 runs (spin-polarised): from 12 s to 55 s (both of those: 56 atoms, 12 k-points, light settings) on 16 vCPUs, summing to 4.0 min.", "r²SCAN relaxation (28 atoms, 36 k-points, spin-polarised, 8 steps): 49 s on 16 vCPUs (AMD EPYC).", "r²SCAN single point with band energies, 2 runs (28 atoms, 140 k-points, spin-polarised): 42 s (bands at 20 k-points) and 88 s (bands at 74 k-points) on 16 vCPUs (AMD EPYC).", "Together these used 2.3 vCPU-hours."]}}